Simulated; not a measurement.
{"material": "amorphous SiO₂/largely crystalline HfO₂ with an oxide layer of 75% Ce and 25% Nb", "family": "dipole layers between amorphous silica and largely crystalline hafnia", "design": {"dopant": "Nb", "codopant": "Ce", "share": 75}, "added_cations_1e14_per_cm2": {"Ce": 5.44, "Nb": 1.81}, "method": "Learned potentials made this structure. NEP89 quenched the two films, and PET-MAD relaxed them, and then, with every mass set to 25 u, melted the middle of the stack at 5000 K, held it at 3200 K for 4.5 ps, cooled it to 1400 K in 9 ps and then to 100 K, and relaxed it. r²SCAN in our DFT code at 500 eV (PAW, Γ point, dipole correction) then relaxed it for up to 12 steps, towards 0.12 eV/Å. Atoms tagged 0 stayed where the potentials put them, and those tagged 2 moved as one body. The undoped stacks' and crystalline oxides' values were calculated beforehand in our DFT code, with the same PAW files. A threshold shift is the vacuum step of a blank, which is the same stack with a layer of HfO₂, less this stack's.", "check_against_measurements": {"summary": "This method missed its check against measured shifts twice. At first, against the stack with no layer, only three of La, Al, Y, Mg and Sc had the right sign, where four were asked. The blank was brought in after that, and Ti, Ta, Sr and three lanthanides were tried, the last with Y standing in for them in the melt. Differences between layers were then 0.32 V off (root mean square), where 0.25 was allowed and predicting no change gives 0.44. Against the blank, ten of the 11 shifts were too negative, and two of the three measured as positive weren't reproduced. The most negative shift was about twice the largest reported for it, and for the four new elements with negative measured shifts, differences were no better than predicting none. So the check supports a large change's direction, and not its size. Most measured doses are unknown, and two values are inferred from abstracts. The other elements, and the gap, thickness and energy, are unchecked.", "properties": {"threshold shift": {"bar": "missed, with differences between layers 0.32 V off, where 0.25 was allowed and predicting no change gives 0.44, and two of three measured positive shifts not reproduced", "least_change_taken_as_resolved": "0.75 V"}}}, "limits": "There is no silicon channel, gate metal or fixed charge, and the layer was put at the interface by hand. The potentials have no explicit long-range electrostatics. PET-MAD's energies favour large dipoles more than r²SCAN's do, so it probably exaggerates differences between layers. The slab's free faces can set its gap. The melt's height is fixed by an assumed volume for each oxide, which the added thickness mostly repeats.", "zero_of_the_shifts": "The blank only adds HfO₂ to HfO₂, which should shift nothing, yet its vacuum step lies 0.26 ± 0.05 V from that of the stack with no layer, for an unknown cause. So the zero of these shifts is unsure by about that much, and those from the blank were mostly more negative than the measured ones.", "cells": 121, "threshold_shift_V": {"mean": -0.548, "standard_error": 0.058}, "added_thickness_angstrom": {"mean": 3.092, "standard_error": 0.024}, "slab_gap_r2SCAN_plus_HSE06_opening_eV": {"mean": 2.62, "standard_error": 0.042}, "energy_per_cation_from_crystalline_oxide_eV": {"mean": 0.404, "standard_error": 0.033}, "single_cells_shifts_V": [-1.09, -1.31, -0.7, -1.33, -1.31, 0.38, -0.29, -1.26, -1.94, -1.2, -0.82, -0.61, -0.6, -0.23, -0.81, -1.03, -0.36, 0.47, -0.68, -0.68, -0.73, 0.19, 0.24, -0.67, -0.02, -1.62, -0.84, -1.45, -0.41, -0.21, -1.12, -0.69, 0.64, 0.77, -0.3, -0.64, -0.4, -0.73, -0.64, 0.09, -0.55, -1.71, -0.88, 0.12, -0.29, -0.04, -0.29, -0.03, -0.07, -0.6, -0.31, -0.4, -0.22, 0.17, -1.37, -1.27, -0.01, -0.74, -0.18, -0.0, -0.36, -0.97, -2.98, 0.53, -1.49, -0.64, -0.6, 0.38, -1.21, 0.66, 0.25, -1.0, -0.47, -0.88, -1.15, -1.38, -0.12, -1.0, -0.43, -0.77, -0.6, -0.01, 0.41, -0.36, -0.66, -0.61, -0.12, 0.42, 0.31, 0.15, 0.25, -1.83, -0.15, -1.21, -1.19, 0.18, -0.81, 0.09, 0.11, -0.34, -0.12, -1.76, 0.06, -0.77, -1.09, -0.81, -0.1, -0.28, -1.13, 0.24, -0.88, -0.53, 0.16, -0.7, -1.29, -0.3, -0.64, -1.42, -0.27, -1.0, -1.52], "report": "Means over 121 cells, each ± its standard error. Learned potentials melted, quenched and relaxed them, and r²SCAN relaxed their middles further.\nLeft out: 6 because the gap was under 0.2 eV; 1 because the run crashed or passed its time limit.\nThreshold shift from the blank: −0.55 ± 0.06 V. Single cells scatter by 0.64 V, with quartiles of −1.00, −0.60 and −0.07 V.\nThat is a dipole of −0.20 ± 0.02 D for each added cation, counted positive where the hafnia's side is positive.\nFrom the stack with no layer, the shift would be −0.29 ± 0.07 V. The check against measurements didn't settle which zero is better.\nFormal ionic charges on the same atoms, with no electronic screening, would give −2.29 ± 0.39 V from the blank.\nIn 4 of the cells, HSE06 at fixed atoms moves the shift by −0.12 ± 0.02 V. That isn't included.\nNo measured shift was compared for Ce.\nNo measured shift was compared for Nb.\nCe: effective coordination number 4.9, with Ce–O bonds of 2.22 Å. Of its oxygens, 36% also bind Si and 54% Hf. Its depths have a standard deviation of 2.1 Å.\nNb: effective coordination number 4.8, with Nb–O bonds of 1.93 Å. Of its oxygens, 18% also bind Si and 56% Hf. Its depths have a standard deviation of 1.8 Å.\nAgainst the stack with no layer, Si–O–Si bridges change by −2.3 ± 0.2 a cell, and oxygens on just one Si by +4.7 ± 0.4. Against the blank, whose HfO₂ itself opens about two bridges, they change by −0.3 ± 0.2 and +0.7 ± 0.4.\nThickness added to the stack with no layer: +3.09 ± 0.02 Å. The melt was held 3.05 Å taller, by an assumed 42.0 Å³ for each added cation with its oxygen, so this thickness mostly repeats an input.\nGap of the whole slab: 2.62 ± 0.04 eV, against 5.09 in the blank. It is r²SCAN's mean of 1.23 eV, plus the 1.39 eV that HSE06 adds in 4 of the cells.\nIn r²SCAN the highest filled state lies 93% on O, with 46% in the two unmelted outer layers. In r²SCAN the lowest empty state lies 96% on Ce, with 0% in the two unmelted outer layers. A state's shares are as our DFT code divides it among the atoms, and another division would give other shares.\nEnergy to take in a cation from CeO₂ (space group 225, relaxed in r²SCAN in VASP) and Nb₂O₅ (space group 15, relaxed in r²SCAN in VASP): +0.40 ± 0.03 eV. It includes what the fast quench leaves in the glass.\nr²SCAN's root mean square force on the melted atoms was 0.29 eV/Å before it relaxed them. The largest force left in a cell has a median of 0.10 eV/Å, and is at most 1.04.", "run_times": ["melt and quench of 2 cells with the learned potential PET-MAD, 64 runs (169 atoms): 2,095 to 5,695 s each on 4 vCPUs (AMD EPYC, Intel Xeon).", "r²SCAN relaxation in our DFT code, 127 runs (169 atoms): 546 to 6,864 s each on 16 vCPUs (AMD EPYC, Intel Xeon).", "HSE06 single point in our DFT code, 4 runs (169 atoms): 672 to 1,962 s each on 16 vCPUs (AMD EPYC, Intel Xeon).", "r²SCAN relaxation in our DFT code, with no result as it passed its time limit: 21,604 s on 16 vCPUs (Intel Xeon)."]}